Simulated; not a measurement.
{"material": "amorphous SiO₂/largely crystalline HfO₂ with an oxide layer of 75% Ga and 25% Mo", "family": "dipole layers between amorphous silica and largely crystalline hafnia", "design": {"dopant": "Mo", "codopant": "Ga", "share": 75}, "added_cations_1e14_per_cm2": {"Ga": 5.44, "Mo": 1.81}, "method": "Learned potentials made this structure. NEP89 quenched the two films, and PET-MAD relaxed them, and then, with every mass set to 25 u, melted the middle of the stack at 5000 K, held it at 3200 K for 4.5 ps, cooled it to 1400 K in 9 ps and then to 100 K, and relaxed it. r²SCAN at 500 eV (PAW, Γ point, dipole correction) then relaxed it for up to 12 steps, towards 0.12 eV/Å. Atoms tagged 0 stayed where the potentials put them, and those tagged 2 moved as one body. The undoped stacks' and crystalline oxides' values were calculated beforehand in the DFT code, with the same PAW files. A threshold shift is the vacuum step of a blank, which is the same stack with a layer of HfO₂, less this stack's.", "check_against_measurements": "This method missed its check: for six elements, differences between mean shifts were 0.32 V off, where 0.25 was allowed and predicting no change gives 0.44. That supports a large change's direction, and not its size. The other quantities are unchecked. No measured shift was compared for Ga. No measured shift was compared for Mo.", "limits": "There is no silicon channel, gate metal or fixed charge, and the layer was put at the interface by hand. The potentials have no explicit long-range electrostatics. PET-MAD's energies favour large dipoles more than r²SCAN's do, so it probably exaggerates differences between layers. The slab's free faces can set its gap. The melt's height is fixed by an assumed volume for each oxide, which the added thickness mostly repeats.", "note": "This is one small glass. Its step scatters from glass to glass by 0.6 to 1.2 V, depending on the layer, so only the mean of many is a prediction. A state's shares are as the DFT code divides it among the atoms, and another division would give other shares.", "zero_of_the_shifts": "The blank only adds HfO₂ to HfO₂, which should shift nothing, yet its vacuum step lies 0.26 ± 0.05 V from that of the stack with no layer, for an unknown cause. So the zero of these shifts is unsure by about that much, and those from the blank were mostly more negative than the measured ones.", "threshold_shift_of_all_cells_V": {"mean": 0.204, "standard_error": 0.068, "cells": 126, "mean_from_the_stack_with_no_layer": 0.467}, "r2SCAN": {"vacuum_step_hafnia_less_silica_eV": 0.38, "slab_gap_eV": 2.085, "highest_filled_state_shares": {"O": 0.95, "Si": 0.0, "Hf": 0.05, "Ga": 0.0, "Mo": 0.0}, "lowest_empty_state_shares": {"O": 0.37, "Si": 0.0, "Hf": 0.05, "Ga": 0.0, "Mo": 0.59}, "threshold_shift_V": -1.356, "largest_force_left_eV_per_angstrom": 0.094, "dopants": {"Ga": {"effective_coordination_number": 4.12, "oxygen_bond_angstrom": 1.874, "share_of_its_oxygens_on_Si": 0.32, "share_of_its_oxygens_on_Hf": 0.63}, "Mo": {"effective_coordination_number": 4.89, "oxygen_bond_angstrom": 1.857, "share_of_its_oxygens_on_Si": 0.18, "share_of_its_oxygens_on_Hf": 0.73}}, "Si_O_Si_bridges": 43, "oxygens_on_one_Si": 9, "O_O_bonds": 0}, "structure_from_the_learned_potentials": {"cell_angstrom": [10.5, 10.5, 29.0], "elements": "O O O O O O Si O Si Si Si O O O O O Si Si Si O O O O O O Si Si Si O O O Si O O O O Si O O O O Si O O O O Si Si O O Si Si O O Si O O O O O Si Si Si Si O O O Si O O O Si O O Hf O O Hf O Hf O O O Hf O Hf O O O O Hf O Hf Hf Hf Hf O O O O O O Hf O O O Hf O Hf O O O O Hf O O Hf Hf O O O Hf O O Hf O Hf O O O Hf Hf O O O Hf Hf O O O O Hf O O O Ga Mo Ga O Ga O Ga Ga O Ga O O O O O O O Mo O O O O", "tags": "10111001101101000101001001100010000101111001000010001111001111100101010121112212222122111221211121121122211112112222121221122112211122122111222111111111111111111111111", "positions_angstrom": [[7.638, 2.602, 9.666], [5.072, 6.774, 6.392], [5.453, 6.027, 9.986], [7.704, 4.343, 11.497], [0.558, 8.112, 11.808], [7.881, 7.636, 6.055], [1.552, 8.604, 6.398], [5.842, 8.407, 10.854], [4.283, 5.098, 9.559], [4.148, 9.952, 6.23], [8.298, 0.188, 11.588], [5.037, 10.009, 13.058], [2.979, 3.093, 6.3], [2.826, 3.464, 14.942], [3.766, 5.393, 8.122], [9.77, 1.144, 8.487], [4.413, 2.364, 6.531], [6.055, 8.88, 12.448], [8.202, 1.289, 8.891], [3.679, 3.866, 10.27], [1.189, 4.68, 7.881], [5.832, 3.13, 6.223], [1.946, 10.33, 12.099], [2.469, 7.542, 7.262], [9.342, 5.638, 5.334], [0.774, 6.546, 11.546], [3.998, 2.465, 11.186], [9.357, 4.074, 5.781], [6.7, 7.83, 8.247], [0.802, 9.751, 7.261], [1.142, 6.368, 9.929], [0.252, 5.694, 8.742], [4.373, 0.968, 5.683], [9.897, 6.681, 7.742], [2.63, 5.498, 5.799], [7.883, 6.726, 10.345], [3.447, 0.871, 8.684], [7.52, 9.555, 12.396], [0.735, 9.794, 9.784], [5.58, 2.705, 11.466], [9.848, 5.843, 11.898], [7.42, 2.819, 6.503], [1.883, 1.278, 8.501], [4.396, 5.677, 13.684], [0.444, 3.66, 5.693], [4.423, 2.023, 8.119], [1.805, 4.212, 6.424], [0.62, 0.262, 8.5], [5.74, 7.43, 16.039], [3.784, 10.035, 7.823], [9.432, 7.019, 6.202], [6.34, 7.835, 6.669], [6.19, 7.558, 13.408], [9.588, 4.867, 9.551], [6.502, 7.354, 9.825], [3.366, 7.867, 12.645], [8.34, 2.939, 5.095], [7.462, 1.465, 7.436], [3.553, 9.141, 15.075], [3.775, 1.114, 10.284], [2.314, 2.332, 13.91], [8.728, 5.408, 10.824], [2.978, 6.534, 13.451], [3.541, 6.37, 6.847], [8.438, 3.956, 7.179], [7.918, 0.084, 9.959], [2.795, 9.296, 5.525], [7.183, 2.834, 11.214], [5.598, 9.187, 6.105], [9.857, 10.487, 11.845], [0.24, 7.899, 5.658], [0.685, 9.676, 11.409], [7.891, 3.09, 21.887], [3.475, 1.427, 20.187], [2.817, 6.618, 19.646], [5.168, 10.133, 19.146], [7.891, 10.091, 21.888], [4.053, 1.336, 22.384], [8.212, 0.209, 15.381], [1.387, 6.585, 23.479], [7.935, 1.338, 23.844], [10.419, 6.587, 22.086], [10.418, 3.087, 22.088], [7.57, 3.013, 19.783], [2.682, 4.836, 23.856], [1.388, 3.085, 23.48], [1.518, 5.025, 19.52], [7.907, 0.484, 18.213], [9.895, 9.396, 17.688], [7.934, 4.837, 23.842], [6.642, 3.084, 23.474], [3.856, 8.274, 20.31], [9.305, 4.836, 22.372], [2.734, 3.228, 19.66], [2.114, 8.256, 16.132], [7.036, 10.325, 19.906], [0.241, 1.336, 23.9], [10.464, 1.308, 16.57], [7.456, 5.542, 14.783], [5.495, 1.335, 23.905], [6.426, 3.008, 17.988], [5.769, 10.096, 16.483], [1.388, 10.084, 23.48], [0.241, 4.837, 23.902], [2.641, 6.589, 21.898], [3.949, 4.869, 20.162], [10.343, 4.464, 18.562], [9.12, 4.742, 20.201], [7.081, 1.349, 16.549], [10.417, 10.085, 22.089], [9.133, 8.336, 20.193], [1.061, 10.31, 19.232], [5.166, 10.085, 22.092], [6.642, 6.584, 23.473], [2.682, 1.339, 23.857], [5.494, 8.334, 23.905], [5.193, 8.622, 17.812], [9.305, 1.336, 22.372], [9.029, 2.94, 18.347], [2.64, 3.09, 21.897], [7.892, 6.589, 21.887], [5.391, 4.808, 18.283], [0.968, 2.65, 18.884], [2.682, 8.338, 23.854], [4.054, 8.335, 22.383], [6.382, 1.552, 20.392], [7.861, 6.49, 19.627], [5.495, 4.835, 23.905], [7.934, 8.337, 23.842], [8.212, 2.908, 15.616], [3.027, 10.04, 19.689], [10.092, 1.085, 18.6], [0.24, 8.334, 23.902], [5.166, 3.085, 22.092], [6.743, 8.103, 19.106], [6.642, 10.084, 23.474], [9.305, 8.335, 22.372], [1.448, 7.33, 17.909], [9.043, 1.301, 20.319], [7.382, 5.587, 17.711], [5.166, 6.584, 22.091], [4.053, 4.835, 22.384], [2.64, 10.092, 21.898], [3.74, 3.519, 17.887], [9.668, 6.577, 18.544], [8.151, 4.616, 16.338], [5.839, 6.272, 14.758], [9.834, 10.184, 15.828], [3.217, 9.21, 17.748], [4.2, 3.337, 16.044], [1.278, 8.039, 20.237], [10.144, 2.802, 15.488], [4.593, 0.208, 15.159], [2.999, 0.894, 14.313], [3.155, 9.613, 13.22], [0.607, 9.089, 15.268], [2.356, 6.715, 14.932], [6.563, 4.894, 19.962], [5.258, 4.88, 16.088], [1.913, 5.804, 12.43], [10.084, 4.49, 16.473], [5.29, 1.908, 15.595], [0.058, 8.222, 18.934], [0.686, 2.427, 14.024], [2.977, 2.615, 12.397], [7.893, 1.684, 12.089], [4.322, 6.641, 18.206]]}, "structure_after_r2SCAN": {"cell_angstrom": [10.5, 10.5, 29.0], "elements": "O O O O O O Si O Si Si Si O O O O O Si Si Si O O O O O O Si Si Si O O O Si O O O O Si O O O O Si O O O O Si Si O O Si Si O O Si O O O O O Si Si Si Si O O O Si O O O Si O O Hf O O Hf O Hf O O O Hf O Hf O O O O Hf O Hf Hf Hf Hf O O O O O O Hf O O O Hf O Hf O O O O Hf O O Hf Hf O O O Hf O O Hf O Hf O O O Hf Hf O O O Hf Hf O O O O Hf O O O Ga Mo Ga O Ga O Ga Ga O Ga O O O O O O O Mo O O O O", "tags": "10111001101101000101001001100010000101111001000010001111001111100101010121112212222122111221211121121122211112112222121221122112211122122111222111111111111111111111111", "positions_angstrom": [[7.69, 2.622, 9.652], [5.072, 6.774, 6.392], [5.503, 6.042, 9.947], [7.773, 4.346, 11.512], [0.643, 8.102, 11.797], [7.881, 7.636, 6.055], [1.552, 8.604, 6.398], [5.939, 8.487, 10.733], [4.346, 5.098, 9.537], [4.148, 9.952, 6.23], [8.425, 0.191, 11.591], [5.194, 10.016, 12.895], [2.979, 3.093, 6.3], [2.976, 3.338, 14.874], [3.766, 5.393, 8.122], [9.77, 1.144, 8.487], [4.413, 2.364, 6.531], [6.196, 8.864, 12.331], [8.202, 1.289, 8.891], [3.83, 3.805, 10.192], [1.189, 4.68, 7.881], [5.832, 3.13, 6.223], [2.11, 10.278, 11.938], [2.469, 7.542, 7.262], [9.342, 5.638, 5.334], [0.863, 6.545, 11.507], [4.136, 2.422, 11.123], [9.357, 4.074, 5.781], [6.7, 7.83, 8.247], [0.802, 9.751, 7.261], [1.158, 6.405, 9.875], [0.252, 5.694, 8.742], [4.373, 0.968, 5.683], [9.897, 6.681, 7.742], [2.63, 5.498, 5.799], [7.941, 6.72, 10.332], [3.447, 0.871, 8.684], [7.673, 9.515, 12.347], [0.726, 9.761, 9.749], [5.701, 2.643, 11.442], [9.939, 5.846, 11.88], [7.42, 2.819, 6.503], [1.883, 1.278, 8.501], [4.604, 5.574, 13.395], [0.444, 3.66, 5.693], [4.423, 2.023, 8.119], [1.805, 4.212, 6.424], [0.62, 0.262, 8.5], [6.027, 7.334, 15.743], [3.784, 10.035, 7.823], [9.432, 7.019, 6.202], [6.34, 7.835, 6.669], [6.346, 7.48, 13.149], [9.611, 4.853, 9.549], [6.562, 7.347, 9.808], [3.546, 7.827, 12.454], [8.34, 2.939, 5.095], [7.462, 1.465, 7.436], [3.878, 9.045, 14.858], [3.869, 1.066, 10.25], [2.495, 2.24, 13.793], [8.79, 5.413, 10.84], [3.212, 6.467, 13.249], [3.541, 6.37, 6.847], [8.438, 3.956, 7.179], [7.978, 0.096, 9.974], [2.795, 9.296, 5.525], [7.29, 2.83, 11.219], [5.598, 9.187, 6.105], [9.987, 10.507, 11.848], [0.24, 7.899, 5.658], [0.777, 9.657, 11.375], [8.39, 3.018, 21.525], [3.887, 1.34, 19.825], [3.254, 6.536, 19.317], [5.594, 10.08, 18.806], [8.389, 10.019, 21.525], [4.551, 1.264, 22.022], [8.587, 0.191, 15.041], [1.886, 6.513, 23.117], [8.434, 1.266, 23.482], [10.918, 6.515, 21.723], [10.917, 3.015, 21.725], [8.038, 2.935, 19.439], [3.181, 4.764, 23.493], [1.886, 3.013, 23.118], [1.95, 4.948, 19.196], [8.349, 0.4, 17.865], [10.388, 9.249, 17.254], [8.433, 4.766, 23.48], [7.14, 3.013, 23.112], [4.357, 8.188, 19.938], [9.803, 4.764, 22.01], [3.136, 3.142, 19.341], [2.407, 8.216, 15.876], [7.466, 10.243, 19.564], [0.74, 1.264, 23.538], [10.839, 1.246, 16.211], [7.734, 5.493, 14.441], [5.994, 1.263, 23.543], [6.842, 2.915, 17.66], [6.133, 10.015, 16.172], [1.886, 10.013, 23.118], [0.739, 4.765, 23.539], [3.14, 6.517, 21.536], [4.398, 4.779, 19.816], [10.781, 4.42, 18.196], [9.579, 4.669, 19.834], [7.418, 1.264, 16.242], [10.916, 10.013, 21.726], [9.607, 8.298, 19.828], [1.453, 10.203, 18.866], [5.664, 10.014, 21.73], [7.14, 6.513, 23.111], [3.181, 1.267, 23.494], [5.993, 8.263, 23.543], [5.59, 8.516, 17.536], [9.804, 1.264, 22.01], [9.466, 2.889, 17.975], [3.138, 3.018, 21.534], [8.391, 6.518, 21.525], [5.797, 4.699, 18.0], [1.398, 2.583, 18.497], [3.181, 8.266, 23.492], [4.553, 8.263, 22.02], [6.855, 1.475, 20.058], [8.3, 6.417, 19.276], [5.993, 4.764, 23.543], [8.432, 8.265, 23.479], [8.494, 2.883, 15.309], [3.446, 9.948, 19.365], [10.527, 1.03, 18.231], [0.739, 8.262, 23.54], [5.664, 3.014, 21.73], [7.187, 8.044, 18.79], [7.14, 10.012, 23.112], [9.804, 8.264, 22.009], [1.86, 7.187, 17.613], [9.52, 1.241, 19.956], [7.738, 5.547, 17.366], [5.665, 6.513, 21.728], [4.551, 4.763, 22.021], [3.138, 10.02, 21.536], [4.16, 3.407, 17.602], [10.084, 6.531, 18.201], [8.499, 4.611, 15.986], [6.084, 6.152, 14.492], [10.216, 10.134, 15.435], [3.603, 9.092, 17.46], [4.507, 3.212, 15.766], [1.779, 8.041, 19.909], [10.387, 2.749, 15.202], [4.91, 0.121, 14.883], [3.205, 0.812, 14.171], [3.288, 9.56, 13.092], [1.046, 9.128, 14.814], [2.636, 6.63, 14.746], [7.018, 4.807, 19.634], [5.552, 4.765, 15.76], [2.06, 5.78, 12.279], [10.414, 4.464, 16.111], [5.612, 1.83, 15.256], [0.528, 8.184, 18.614], [0.881, 2.349, 13.732], [3.133, 2.605, 12.314], [8.031, 1.693, 12.078], [4.756, 6.533, 17.891]]}, "run_times": ["melt and quench of 2 cells with the learned potential PET-MAD, 64 runs (167 atoms): 2,276 to 6,122 s each on 4 vCPUs (AMD EPYC, Intel Xeon).", "r²SCAN relaxation, 128 runs (167 atoms): 87 to 890 s each on 16 vCPUs (AMD EPYC, Intel Xeon).", "HSE06 single point, 4 runs (167 atoms): 673 to 1,024 s each on 16 vCPUs (AMD EPYC, Intel Xeon)."]}